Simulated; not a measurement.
{"formula": "HoPt3", "space_group": "Pm-3m", "property": "relaxed structure and ground state", "method": {"name": "HSEsol", "program": "our DFT code", "in_general": "The crystal is relaxed with density functional theory in our DFT code, a plane-wave PAW code, using HSEsol, a hybrid of PBEsol with a quarter of exact exchange at short range, with spin. DFT starts from a learned potential's guess (PET-MAD or PET-OMat) where that lies near the starting structure, and from the starting structure too where the guess goes far. A few collinear magnetic orders are tried wherever a moment survives, and the relaxation keeps the starting symmetry unless such an order lowers it. All this is at 0 K, for perfectly ordered crystals, without zero-point energy, spin–orbit coupling, a Hubbard U or long-range dispersion forces. Here r²SCAN relaxes each crystal first and searches its magnetic orders. HSEsol then relaxes it again on a coarser k-mesh, and its energy is corrected to the usual mesh by the change that r²SCAN shows between the two. In HSE06, where we tested it, that leaves an error of about 2 meV per atom in an insulator, and up to 20 in a metal. Where both functionals give a crystal no moments and a gap of over 0.15 eV, and r²SCAN shows that the coarser mesh displaces its structure, that is corrected in the same way.", "caveats": ["Holding 4f in the core can leave false steps in formation energy against La and Lu, which keep it in the valence. We haven't measured them in HSEsol. A frozen 4f shell overstates the lanthanides' contraction. In our r²SCAN tests against measured cells, insulators' volumes were typically 2% too large with Pr or Nd and 1 to 2% too small with Dy to Tm, against 0.5% too large with Y, La or Lu.", "HSEsol keeps HSE06's screening length, which HSE06's authors chose partly by its agreement with 13 solids' measured band gaps.", "Our PAW files hold the 4f electrons of Ho in the core, as those of a trivalent ion, so its 4f moments and levels are left out unless a method treats that shell by name."]}, "notes": ["Ho is calculated as trivalent, with its 4f electrons held in the core, so their moment and levels are left out. Its PAW file is pslibrary's, regenerated by Quantum ESPRESSO 7.5's atomic code with an added f projector that was set by agreement with VASP.", "Holding 4f in the core can leave false steps in formation energy against La and Lu, which keep it in the valence. We haven't measured them in HSEsol. A frozen 4f shell overstates the lanthanides' contraction. In our r²SCAN tests against measured cells, insulators' volumes were typically 2% too large with Pr or Nd and 1 to 2% too small with Dy to Tm, against 0.5% too large with Y, La or Lu.", "HSEsol began from r²SCAN's result, and ran on a coarser k-mesh. Its energy is corrected to the usual mesh by the change that r²SCAN shows between the two, which in a metal leaves it uncertain by 5 to 20 meV per atom."], "structure": {"cell": {"a": 4.031}, "sites": [["Ho", "1a", 0, 0, 0], ["Pt", "3c", 0, 0.5, 0.5]], "relaxed_in": "HSEsol", "starting_structure": "a measured one from the Crystallography Open Database", "before_relaxation": {"space_group": "Pm-3m", "cell": {"a": 4.058}, "sites": [["Ho", "1a", 0, 0, 0], ["Pt", "3c", 0, 0.5, 0.5]]}}, "values": {"volume_Å3_per_atom": 16.37, "density_g_per_cm3": 19.02, "formation_energy_eV_per_atom": -1.186, "band_gap_eV": 0.0, "magnetic_order_without_4f_moments": "none"}, "measured": ["Measured at an unlisted temperature: a = 4.058 Å (Moriarty et al., Acta Crystallographica 19, 285, 1965; COD 2310228). The relaxed volume is 2.0% smaller."], "notes_on_the_results": {"notes": ["Relaxed HoPt₃: space group Pm-3m, 4 atoms in the primitive cell, 16.37 Å³ per atom, 19.02 g/cm³", "Neighbours: Ho has 12 Pt at 2.85 Å [cuboctahedron]. Pt has 4 Ho at 2.85 Å and 8 Pt at 2.85 Å [cuboctahedron].", "Formation energy: −1.186 eV per atom, from hcp Ho (space group P6_3/mmc, with weak ferromagnetic 5d moments in HSEsol) and fcc Pt (space group Fm-3m, ferromagnetic in the lowest state that our search found in HSEsol, unlike the real metal).", "Magnetism: no moments. Ho's 4f moment is left out, since its 4f electrons are held in the core. No lower state with moments came from a search in r²SCAN, or from a start with high spins in HSEsol.", "r²SCAN had relaxed the crystal to 16.93 Å³ per atom.", "Band gap (HSEsol): none, so it is a metal."]}, "run_times": {"this_calculation": ["Our DFT code, r²SCAN single point, 6 runs (4 atoms): from 6 s (500 k-points, light settings) to 11 s (3,456 k-points) on 4 vCPUs (Intel Xeon), summing to 44 s.", "Our DFT code, r²SCAN relaxation, 2 runs (4 atoms): 11 s (9×9×9 k-mesh, 5 steps) and 17 s (3,456 k-points, 2 steps) on 4 vCPUs (Intel Xeon).", "Our DFT code, HSEsol single point, 3 runs (4 atoms, 500 k-points): from 39 s to 1.7 min (spin-polarised) on 16 vCPUs (Intel Xeon), summing to 3.8 min.", "Our DFT code, HSEsol relaxation (4 atoms, 500 k-points, 5 steps): 2.6 min on 16 vCPUs (Intel Xeon).", "Together these used 1.8 vCPU-hours."]}}